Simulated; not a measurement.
{"formula": "RbCuHfSe2S", "space_group": "Cmcm", "property": "band gap", "method": {"name": "HSE06, without phonons or spin–orbit coupling, but for the values that name the coupling", "program": "dft", "known_error": "In our tests on nine compounds of Cu with an early transition metal, HSE06 was usually too wide, by 0.3 eV on average, and in two such oxides of Ag it was within 0.25."}, "notes": ["The change that spin–orbit coupling makes to the gap is from HSE06 made self-consistent with it.", "Coordinates of k are in the reciprocal axes of the conventional cell."], "structure": {"cell": {"a": 3.844, "b": 15.109, "c": 9.923}, "sites": [["Rb", "4c", 0, 0.2626, 0.25], ["Cu", "4c", 0, 0.5333, 0.25], ["Hf", "4a", 0, 0, 0], ["Se", "8f", 0, 0.3791, 0.5478], ["S", "4c", 0, 0.9472, 0.25]], "relaxed_in": "r²SCAN", "starting_structure": "a calculated one from the Open Quantum Materials Database"}, "values": {"band_gap_eV": 1.36, "gap_type": "direct", "valence_top_at": "Γ", "conduction_bottom_at": "Γ", "least_direct_gap_eV": 1.36, "band_gap_with_spin_orbit_eV": 1.33, "least_direct_gap_with_spin_orbit_eV": 1.33}, "ground_state": {"method": "r²SCAN", "program": "dft", "energy_above_hull_meV_per_atom": 0, "band_gap_eV": 0.77, "band_gap_with_spin_orbit_eV": 0.76, "magnetic_order": "none"}, "notes_on_the_results": {"notes": ["The conduction bands are as low at the zone-boundary point k = (0, 1, 0), to within 0.01 eV."]}, "run_times": {"this_property": ["HSE06 single point with band energies (12 atoms, 81 k-points, bands at 5 k-points): 39 s on 16 vCPUs (AMD EPYC).", "HSE06 single point (12 atoms, 20 k-points): 12 s on 16 vCPUs (AMD EPYC).", "HSE06+SOC single point (12 atoms, 20 k-points): 67 s on 16 vCPUs (AMD EPYC).", "Together these used 31 vCPU-minutes."]}}